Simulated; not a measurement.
{"formula": "Cs2RbMg3H9", "space_group": "R-3m", "property": "effective masses", "method": {"name": "r²SCAN without spin–orbit coupling or phonons, as the bare bands' conductivity masses, averaged over each edge's carriers at 300 K", "program": "The DFT code and BoltzTraP2 26.3.1", "known_error": "In our tests against HSE06 with spin–orbit coupling, r²SCAN's mean masses were 8% off for the electrons of 12 semiconductors and 13% off for the holes of nine, which were mostly too light."}, "notes": ["A carrier's mass is the harmonic mean over directions.", "The distance to the next band is the least at one k-point, among the states within 0.1 eV of the edge.", "Coordinates of k are in the reciprocal axes of the conventional cell.", "The remaining notes are on the crystal's structure and ground state.", "The gap in r²SCAN is typically 20 to 30% too narrow, by our tests."], "structure": {"cell": {"a": 6.147, "c": 22.175}, "sites": [["Cs", "6c", 0, 0, 0.2134], ["Rb", "3a", 0, 0, 0], ["Mg", "3b", 0, 0, 0.5], ["Mg", "6c", 0, 0, 0.3786], ["H", "9e", 0.5, 0, 0], ["H", "18h", 0.1381, 0.8619, 0.5596]], "relaxed_in": "r²SCAN", "starting_structure": "a calculated one, made by putting other elements into a structure from the Materials Project or the Crystallography Open Database and relaxing it with the learned potential PET-OMat"}, "values": {"electron_mass_mₑ": 0.41, "electron_masses_by_direction_mₑ": {"in the ab plane": 0.4, "along c": 0.42}, "electron_density_of_states_mass_mₑ": 0.4, "effective_density_of_conduction_states_at_300_K_per_cm3": 6.4e+18, "conduction_bottom_at": "zone-boundary point k = (0, 0, 1.5)", "distance_to_the_next_conduction_band_eV": 1.22, "hole_mass_mₑ": 1.3, "hole_masses_by_direction_mₑ": {"in the ab plane": 1.7, "along c": 0.88}, "hole_density_of_states_mass_mₑ": 3.7, "effective_density_of_valence_states_at_300_K_per_cm3": 1.8e+20, "valence_top_at": "zone-boundary point k = (0.5, 0, 0.5)", "distance_to_the_next_valence_band_eV": 0.14}, "ground_state": {"method": "r²SCAN", "program": "dft", "energy_above_hull_meV_per_atom": 4, "magnetic_order": "none"}, "run_times": {"this_property": ["r²SCAN single point with band energies, 2 runs (15 atoms, 49 k-points): 8 s (bands at 3 k-points) and 12 s (bands at 32 k-points) on 4 vCPUs (Intel Xeon).", "r²SCAN single point with band energies, 4 runs (15 atoms, 49 k-points): from 9 s (bands at 216 k-points) to 20 s (bands at 320 k-points) on 16 vCPUs (Intel Xeon), summing to 52 s.", "BoltzTraP2, band interpolation and Boltzmann transport (15 atoms, 3 bands, 464 irreducible k-points): 17 s on 4 vCPUs (AMD EPYC).", "Together these used 16 vCPU-minutes."]}}